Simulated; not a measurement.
{"series": "Films of N-terminated TiN(111) between two crystals of Ir(111)", "what_changes": "the film's thickness", "about": "These values are gathered from the members' own records, and the series may have further members that aren't given here. A pair of members is compared in the methods that have both. The methods disagree on it if two put it in opposite orders, each by more than any stated margin, and it's otherwise too close to tell if one is within that margin. Signs are counted likewise. A percentage is null where the mean size is within the margin. Agreement between methods doesn't show that they're right.", "quantities": [{"quantity": "the specific resistance at 300 K, in fΩ m²", "methods_and_checks": ["Landauer transmission at zero bias between perfect leads, by plane-wave DFT, with every method on one structure. The value is 1/G − (1/G₁ + 1/G₂)/2, where G₁ and G₂ are the ballistic conductances of the two leads alone. This method missed its lab check. On sharp joins of 27 pairs of elemental metals, the main method differed from the resistances measured in cold, mostly sputtered multilayers by a factor of 1.8 on average, with 16 too high, and several off by over threefold. A magnet counted by a quarter of the sum of its two spins' resistances. Without the 4 pairs that mix most in those samples the mean factor was 1.6. Where two pairs' measurements differ by over 75%, it ordered them rightly 83% of the time. Through a layer of h-BN it was many orders of magnitude under the one measurement, whose transferred sheet may not have been in clean contact. We found no usable measurement for a conducting liner, a residue or a compound's join."], "members": [{"member": "3 atomic planes of N-terminated TiN(111)", "note": "16:13:16 cells of Ir:TiN:Ir, with their closest rows of metal atoms 14° apart and strains of up to 0.5%. Other forms, in r²SCAN: 2.67 (0.01 J/m² higher).", "r²SCAN": 2.79, "PBEsol": 2.28, "LAK": 3.28}, {"member": "7 atomic planes of N-terminated TiN(111)", "note": "16:13:16 cells of Ir:TiN:Ir, with their closest rows of metal atoms 14° apart and strains of up to 0.5%. Other forms, in r²SCAN: 1.96 (0.01 J/m² higher).", "r²SCAN": 2.21, "PBEsol": 2.03, "LAK": 2.32}, {"member": "11 atomic planes of N-terminated TiN(111)", "note": "16:13:16 cells of Ir:TiN:Ir, with their closest rows of metal atoms 14° apart and strains of up to 0.5%. Other forms, in r²SCAN: 2.46 (0.01 J/m² higher).", "r²SCAN": 2.67, "PBEsol": 2.39, "LAK": 2.84}, {"member": "15 atomic planes of N-terminated TiN(111)", "note": "16:13:16 cells of Ir:TiN:Ir, with their closest rows of metal atoms 14° apart and strains of up to 0.5%. Other forms, in r²SCAN: 2.62 (0.02 J/m² higher).", "r²SCAN": 2.71, "PBEsol": 2.42, "LAK": 2.87}], "agreement": {"margin": 0.02, "all methods": {"on_each_member's_sign": {"agree": 4, "disagree": 0}, "on_each_pair's_order": {"agree": 4, "disagree": 2}}, "PBEsol against r²SCAN": {"on_each_member's_sign": {"agree": 4, "disagree": 0}, "on_each_pair's_order": {"agree": 4, "disagree": 2}, "mean_difference": -0.315, "mean_absolute_difference_as_percent_of_the_mean_size": 12.1, "mean_absolute_difference_in_changes_between_members_as_percent_of_their_mean_size": 56.2}, "LAK against r²SCAN": {"on_each_member's_sign": {"agree": 4, "disagree": 0}, "on_each_pair's_order": {"agree": 6, "disagree": 0}, "mean_difference": 0.232, "mean_absolute_difference_as_percent_of_the_mean_size": 9.0, "mean_absolute_difference_in_changes_between_members_as_percent_of_their_mean_size": 64.6}}}, {"quantity": "the work of adhesion (the least, where several interfaces were parted), in J/m²", "methods_and_checks": ["Plane-wave DFT, at 0 K, with the other methods as single points. Works of adhesion missed our lab check, on 12 similar pairs, nearly all with Cu. Clean cells at 0 K differed from the measurements, most of which were made hot, by 99% of their size on average (10 too high)."], "members": [{"member": "3 atomic planes of N-terminated TiN(111)", "note": "16:13:16 cells of Ir:TiN:Ir, with their closest rows of metal atoms 14° apart and strains of up to 0.5%.", "r²SCAN": 2.72, "PBEsol": 3.01, "RPBE": 1.76}, {"member": "7 atomic planes of N-terminated TiN(111)", "note": "16:13:16 cells of Ir:TiN:Ir, with their closest rows of metal atoms 14° apart and strains of up to 0.5%.", "r²SCAN": 1.81, "PBEsol": 2.19, "RPBE": 1.11}, {"member": "11 atomic planes of N-terminated TiN(111)", "note": "16:13:16 cells of Ir:TiN:Ir, with their closest rows of metal atoms 14° apart and strains of up to 0.5%.", "r²SCAN": 1.85, "PBEsol": 2.21, "RPBE": 1.17}, {"member": "15 atomic planes of N-terminated TiN(111)", "note": "16:13:16 cells of Ir:TiN:Ir, with their closest rows of metal atoms 14° apart and strains of up to 0.5%.", "r²SCAN": 1.82, "PBEsol": 2.21, "RPBE": 1.12}], "agreement": {"margin": 0.05, "all methods": {"on_each_member's_sign": {"agree": 4, "disagree": 0}, "on_each_pair's_order": {"agree": 3, "disagree": 0, "too_close_to_tell": 3}}, "PBEsol against r²SCAN": {"on_each_member's_sign": {"agree": 4, "disagree": 0}, "on_each_pair's_order": {"agree": 3, "disagree": 0, "too_close_to_tell": 3}, "mean_difference": 0.355, "mean_absolute_difference_as_percent_of_the_mean_size": 17.3, "mean_absolute_difference_in_changes_between_members_as_percent_of_their_mean_size": 11.6}, "RPBE against r²SCAN": {"on_each_member's_sign": {"agree": 4, "disagree": 0}, "on_each_pair's_order": {"agree": 3, "disagree": 0, "too_close_to_tell": 3}, "mean_difference": -0.76, "mean_absolute_difference_as_percent_of_the_mean_size": 37.1, "mean_absolute_difference_in_changes_between_members_as_percent_of_their_mean_size": 30.4}}}]}